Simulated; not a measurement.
{"formula": "LaMgAgGa", "space_group": "F-43m", "property": "relaxed structure and formation energy", "method": {"name": "r²SCAN", "program": "dft", "known_error": "On alloys and other crystals with few anions or none in our tests, it missed measured formation enthalpies by 0.05 eV per atom and volumes by 1.5% on average. Its competing phases and elements may have used any of our builds. Put on one zero, their energies agreed within 0.13 meV per atom in nine of ten, but about one magnetic run in fifty ended in another state."}, "notes": ["A learned potential took the relaxation's first steps, and DFT finished it. No distortion of lower symmetry was looked for, except any that an order of spins or orbitals brings, so the crystal may be unstable against one.", "The hull is built from a list of measured and predicted phases of these elements, in the same method. Most of those were relaxed by a learned potential and then loosely by DFT, which in a few left the potential's cell as it was.", "In our tests the cohesive energies of 22 transition metals missed by 0.4 eV per atom on average, and a compound carries its elements' errors in proportion.", "The states at the Fermi level are averaged over about 0.1 eV.", "The formation energy is relative to double hcp La, hcp Mg, fcc Ag and α-Ga.", "Our list of phases has no other structure of this formula, so none was compared."], "structure": {"cell": {"a": 7.168}, "sites": [["La", "4a", 0, 0, 0], ["Mg", "4b", 0.5, 0.5, 0.5], ["Ag", "4c", 0.25, 0.25, 0.25], ["Ga", "4d", 0.75, 0.75, 0.75]], "relaxed_in": "r²SCAN", "before_relaxation": {"source": "a calculated one from the Alexandria database", "space_group": "F-43m", "cell": {"a": 7.188}, "sites": [["La", "4a", 0, 0, 0], ["Mg", "4b", 0.5, 0.5, 0.5], ["Ag", "4c", 0.25, 0.25, 0.25], ["Ga", "4d", 0.75, 0.75, 0.75]]}}, "values": {"formation_energy_eV_per_atom": -0.414, "energy_above_hull_meV_per_atom": 64, "cohesive_energy_eV_per_atom": 3.25, "band_gap_eV": 0.0, "states_at_fermi_level_per_eV_per_atom": 0.41, "unenhanced_sommerfeld_coefficient_mJ_per_K2_per_mol_of_atoms": 0.96, "density_g_per_cm3": 6.15, "volume_Å3_per_atom": 23.02, "magnetic_order": "none", "dimensions_of_bonding": 3, "is_polar": false, "nearest_neighbours_Å": {"La–Ag": 3.1, "La–Ga": 3.1, "Mg–Ag": 3.1}, "neighbours": {"La": "4 Ag at 3.10 Å, 4 Ga at 3.10 Å and 6 Mg at 3.58 Å", "Mg": "4 Ag at 3.10 Å, 4 Ga at 3.10 Å and 6 La at 3.58 Å", "Ag": "4 Mg at 3.10 Å and 4 La at 3.10 Å", "Ga": "4 La at 3.10 Å and 4 Mg at 3.10 Å"}, "shortest_distances_of_other_pairs_Å": {"Ag–Ga": 3.58}, "lowest_mixture_of_other_formulas": [{"formula": "LaMg2Ag4", "space_group": "I4/mmm", "share_of_atoms": 0.438, "formation_energy_eV_per_atom": -0.273, "structure_is_from": "OQMD"}, {"formula": "LaMgGa", "space_group": "P-62m", "share_of_atoms": 0.375, "formation_energy_eV_per_atom": -0.548, "structure_is_from": "the Materials Project"}, {"formula": "LaGa2", "space_group": "P6/mmm", "share_of_atoms": 0.188, "formation_energy_eV_per_atom": -0.819, "structure_is_from": "the Materials Project"}], "energy_above_that_mixture_meV_per_atom": 64}, "notes_on_the_results": {"notes": ["No lower state came from starting with parallel or opposed spins."]}, "run_times": {"relaxation_and_ground_state": ["The learned potential PET-MAD, first guess at the structure, which DFT may not use (4 atoms): 8 s on 4 vCPUs (AMD EPYC).", "r²SCAN single point, 9 runs: from 4 s (4 atoms, 7×7×7 k-mesh, light settings) to 17 s (8 atoms, 256 k-points, spin-polarised, light settings) on 4 vCPUs (AMD EPYC), summing to 68 s.", "r²SCAN relaxation, 2 runs (4 atoms, 4 steps): 8 s (432 k-points) and 17 s (13×13×13 k-mesh) on 4 vCPUs (AMD EPYC).", "r²SCAN single point with band energies (4 atoms, 8×8×8 k-mesh, bands at 96 k-points): 9 s on 4 vCPUs (AMD EPYC).", "Together these used 7.3 vCPU-minutes."]}}